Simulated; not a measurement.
{"material": "amorphous Hf₀.₅In₀.₅O₁.₅N₀.₁₇ on 4H-SiC", "family": "amorphous insulators on GaN and silicon carbide", "design": {"channel": "4H-SiC", "host": "Hf", "guest": "In", "share": 0.5, "nitrogen": 0.1}, "what": "one periodic stack of amorphous Hf₀.₅In₀.₅O₁.₅N₀.₁₇ and 4H-SiC(0001), with two interfaces", "formula": "Hf19In19C120H24N7O68Si120", "method": "Quenched from the melt with the learned potential PET-MAD, and partly relaxed in r²SCAN with the channel's inner planes held. The barriers use this stack's line-up, HSE06 edges for the channel, and dielectric-dependent PBE0 edges for the vibrating glass. The channel is two mirrored halves, whose backs are capped with hydrogen and face each other across a gap.", "check_against_measurements": {"summary": "Barriers for holes were compared with 18 photoemission values from three groups, mostly of simple oxides on GaN. A change of insulator within one group's values was 0.63 eV off, against 1.03 eV for predicting no change, but among the metal oxides alone it was hardly better than predicting no change. Barriers for electrons failed the same check (1.6 eV off, no better than no change), and oxynitrides, the interface's own dipole and the other properties are unchecked.", "properties": {"barrier for holes": {"bar": "missed, with an error in a change of 0.63 eV, where 0.5 was allowed and predicting no change gives 1.03", "least_change_taken_as_resolved": "0.65 eV"}}, "failed": {"barrier for electrons": "an error in a change of 1.63 eV, against a bar of 0.50 and 1.60 for predicting no change"}}, "known_limit": "Against 12 measured cases on GaN and SiC, ten of this method's conduction edges were within about 0.8 eV, as often high as low. MgO's was about 3 eV too low, and that of an oxide of Al and Ti 1.5 eV too high. So a change in the barrier for electrons between insulators was no better than predicting none.", "caveats": ["By our own rule, a cell is partly crystallised if its cations' strongest Bragg peak is over half a perfect crystal's. Glassy ones have 0.15 to 0.4 of it, and some lie between.", "The hybrid's gaps of these glasses can miss those of real films by about 2 eV either way. Silica's is 9.9 eV against a measured 8.9 (Afanas'ev and Stesmans, 2000), and MgO's barriers on GaN are 2.3 eV for holes and 0.1 for electrons, against a measured 1.2 and 2.8 (Supardan and colleagues, 2019)."], "against_photoemission": "This very pair wasn't compared. In the check's Al₂Hf₂O₇ on 4H-SiC, the insulator's conduction edge over the channel's valence edge is 0.24 eV below one group's measured value, and the barrier for holes is 1.01 eV above one group's measured value. In the check's HfO₂ on 4H-SiC, the insulator's conduction edge over the channel's valence edge is 0.23 eV above one group's measured value, and the barrier for holes is 0.57 eV above one group's measured value. Nitrogen moves the valence edge, and this design may miss by another amount.", "quench_ps": 13.8, "partly_crystallised": false, "strongest_bragg_peak_of_the_cations": 0.293, "barriers_ev": {"electrons": -1.103, "holes": 1.571}, "r2scan_gap_at_one_k_point_ev": 2.055, "largest_force_left_ev_angstrom": 0.079, "structure_from_learned_potential": {"lattice_angstrom": [[9.228, 5.328, 0.0], [-9.228, 5.328, 0.0], [0.0, 0.0, 44.362]], "sites_fractional": [["Si", 0.9947, 0.4953, 0.6204], ["Si", 0.165, 0.8313, 0.6175], ["Si", 0.0018, 0.9979, 0.6165], ["Si", 0.1676, 0.3319, 0.6191], ["Si", 0.3301, 0.6666, 0.6193], ["Si", 0.3318, 0.1627, 0.6174], ["Si", 0.4986, 0.4935, 0.6175], ["Si", 0.6589, 0.8244, 0.6175], ["Si", 0.4944, 0.9969, 0.6173], ["Si", 0.665, 0.3331, 0.6177], ["Si", 0.8337, 0.6703, 0.6169], ["Si", 0.8263, 0.1604, 0.6199], ["C", 0.1625, 0.6614, 0.6049], ["C", 0.3307, 0.997, 0.6027], ["C", 0.1666, 0.1666, 0.6035], ["C", 0.3325, 0.5003, 0.6048], ["C", 0.4962, 0.8307, 0.6039], ["C", 0.4983, 0.3289, 0.6033], ["C", 0.6634, 0.663, 0.603], ["C", 0.8294, 0.995, 0.6051], ["C", 0.664, 0.1645, 0.6044], ["C", 0.8324, 0.4998, 0.6043], ["C", 0.001, 0.8332, 0.6025], ["C", 0.9964, 0.3289, 0.6057], ["Si", 0.1657, 0.6652, 0.5617], ["Si", 0.3328, 0.9996, 0.5607], ["Si", 0.1668, 0.167, 0.561], ["Si", 0.333, 0.5004, 0.5616], ["Si", 0.499, 0.8325, 0.5611], ["Si", 0.4998, 0.3325, 0.5609], ["Si", 0.6659, 0.6661, 0.5608], ["Si", 0.8325, 0.9993, 0.5615], ["Si", 0.6664, 0.1665, 0.5614], ["Si", 0.8335, 0.4999, 0.5614], ["Si", 0.0005, 0.8334, 0.5606], ["Si", 0.9992, 0.3326, 0.5621], ["C", 0.1667, 0.5, 0.5469], ["C", 0.3333, 0.8333, 0.5469], ["C", 0.1667, 1.0, 0.5469], ["C", 0.3333, 0.3333, 0.5469], ["C", 0.5, 0.6667, 0.5469], ["C", 0.5, 0.1667, 0.5469], ["C", 0.6667, 0.5, 0.5469], ["C", 0.8333, 0.8333, 0.5469], ["C", 0.6667, 1.0, 0.5469], ["C", 0.8333, 0.3333, 0.5469], ["C", 0.0, 0.6667, 0.5469], ["C", 0.0, 0.1667, 0.5469], ["Si", 0.1667, 0.5, 0.5042], ["Si", 0.3333, 0.8333, 0.5042], ["Si", 0.1667, 1.0, 0.5042], ["Si", 0.3333, 0.3333, 0.5042], ["Si", 0.5, 0.6667, 0.5042], ["Si", 0.5, 0.1667, 0.5042], ["Si", 0.6667, 0.5, 0.5042], ["Si", 0.8333, 0.8333, 0.5042], ["Si", 0.6667, 1.0, 0.5042], ["Si", 0.8333, 0.3333, 0.5042], ["Si", 0.0, 0.6667, 0.5042], ["Si", 0.0, 0.1667, 0.5042], ["C", 0.1667, 0.6667, 0.49], ["C", 0.3333, 0.0, 0.49], ["C", 0.1667, 0.1667, 0.49], ["C", 0.3333, 0.5, 0.49], ["C", 0.5, 0.8333, 0.49], ["C", 0.5, 0.3333, 0.49], ["C", 0.6667, 0.6667, 0.49], ["C", 0.8333, 0.0, 0.49], ["C", 0.6667, 0.1667, 0.49], ["C", 0.8333, 0.5, 0.49], ["C", 0.0, 0.8333, 0.49], ["C", 0.0, 0.3333, 0.49], ["Si", 0.1667, 0.6667, 0.4475], ["Si", 0.3333, 0.0, 0.4475], ["Si", 0.1667, 0.1667, 0.4475], ["Si", 0.3333, 0.5, 0.4475], ["Si", 0.5, 0.8333, 0.4475], ["Si", 0.5, 0.3333, 0.4475], ["Si", 0.6667, 0.6667, 0.4475], ["Si", 0.8333, 0.0, 0.4475], ["Si", 0.6667, 0.1667, 0.4475], ["Si", 0.8333, 0.5, 0.4475], ["Si", 0.0, 0.8333, 0.4475], ["Si", 0.0, 0.3333, 0.4475], ["C", 1.0, 0.5, 0.4334], ["C", 0.1667, 0.8333, 0.4334], ["C", 0.0, 0.0, 0.4334], ["C", 0.1667, 0.3333, 0.4334], ["C", 0.3333, 0.6667, 0.4334], ["C", 0.3333, 0.1667, 0.4334], ["C", 0.5, 0.5, 0.4334], ["C", 0.6667, 0.8333, 0.4334], ["C", 0.5, 1.0, 0.4334], ["C", 0.6667, 0.3333, 0.4334], ["C", 0.8333, 0.6667, 0.4334], ["C", 0.8333, 0.1667, 0.4334], ["Si", 1.0, 0.5, 0.3907], ["Si", 0.1667, 0.8333, 0.3907], ["Si", 0.0, 0.0, 0.3907], ["Si", 0.1667, 0.3333, 0.3907], ["Si", 0.3333, 0.6667, 0.3907], ["Si", 0.3333, 0.1667, 0.3907], ["Si", 0.5, 0.5, 0.3907], ["Si", 0.6667, 0.8333, 0.3907], ["Si", 0.5, 1.0, 0.3907], ["Si", 0.6667, 0.3333, 0.3907], ["Si", 0.8333, 0.6667, 0.3907], ["Si", 0.8333, 0.1667, 0.3907], ["C", 0.1667, 0.6667, 0.3765], ["C", 0.3333, 0.0, 0.3765], ["C", 0.1667, 0.1667, 0.3765], ["C", 0.3333, 0.5, 0.3765], ["C", 0.5, 0.8333, 0.3765], ["C", 0.5, 0.3333, 0.3765], ["C", 0.6667, 0.6667, 0.3765], ["C", 0.8333, 0.0, 0.3765], ["C", 0.6667, 0.1667, 0.3765], ["C", 0.8333, 0.5, 0.3765], ["C", 0.0, 0.8333, 0.3765], ["C", 0.0, 0.3333, 0.3765], ["H", 0.1667, 0.6667, 0.3524], ["H", 0.3333, 0.0, 0.3524], ["H", 0.1667, 0.1667, 0.3524], ["H", 0.3333, 0.5, 0.3524], ["H", 0.5, 0.8333, 0.3524], ["H", 0.5, 0.3333, 0.3524], ["H", 0.6667, 0.6667, 0.3524], ["H", 0.8333, 0.0, 0.3524], ["H", 0.6667, 0.1667, 0.3524], ["H", 0.8333, 0.5, 0.3524], ["H", 0.0, 0.8333, 0.3524], ["H", 0.0, 0.3333, 0.3524], ["Si", 0.0009, 0.5032, 0.9994], ["Si", 0.1745, 0.8402, 0.9995], ["Si", 0.0075, 0.0065, 0.9996], ["Si", 0.1693, 0.3396, 0.9994], ["Si", 0.3327, 0.6686, 0.9987], ["Si", 0.3382, 0.1727, 0.0014], ["Si", 0.5045, 0.5052, 0.9986], ["Si", 0.6694, 0.8373, 0.0007], ["Si", 0.503, 0.003, 0.0011], ["Si", 0.6646, 0.336, 0.0009], ["Si", 0.8378, 0.6723, 0.999], ["Si", 0.8352, 0.1706, 0.0013], ["C", 0.1681, 0.6694, 0.0133], ["C", 0.3381, 0.0049, 0.0148], ["C", 0.1705, 0.1726, 0.0143], ["C", 0.3367, 0.5052, 0.0133], ["C", 0.5008, 0.8344, 0.0138], ["C", 0.5017, 0.339, 0.015], ["C", 0.6711, 0.6716, 0.0136], ["C", 0.8369, 0.0034, 0.014], ["C", 0.6684, 0.1695, 0.0147], ["C", 0.8346, 0.5037, 0.0135], ["C", 0.0048, 0.8375, 0.0135], ["C", 0.0015, 0.3373, 0.0142], ["Si", 0.1668, 0.6668, 0.0563], ["Si", 0.334, 0.0007, 0.057], ["Si", 0.1673, 0.1678, 0.0567], ["Si", 0.334, 0.501, 0.0561], ["Si", 0.4997, 0.8329, 0.0567], ["Si", 0.5001, 0.3346, 0.057], ["Si", 0.6674, 0.6673, 0.0564], ["Si", 0.8341, 0.0004, 0.0568], ["Si", 0.6668, 0.1671, 0.0571], ["Si", 0.8337, 0.5009, 0.0564], ["Si", 0.0008, 0.8339, 0.0563], ["Si", 0.0003, 0.3342, 0.0567], ["C", 0.1667, 0.5, 0.0708], ["C", 0.3333, 0.8333, 0.0708], ["C", 0.1667, 1.0, 0.0708], ["C", 0.3333, 0.3333, 0.0708], ["C", 0.5, 0.6667, 0.0708], ["C", 0.5, 0.1667, 0.0708], ["C", 0.6667, 0.5, 0.0708], ["C", 0.8333, 0.8333, 0.0708], ["C", 0.6667, 1.0, 0.0708], ["C", 0.8333, 0.3333, 0.0708], ["C", 0.0, 0.6667, 0.0708], ["C", 0.0, 0.1667, 0.0708], ["Si", 0.1667, 0.5, 0.1135], ["Si", 0.3333, 0.8333, 0.1135], ["Si", 0.1667, 1.0, 0.1135], ["Si", 0.3333, 0.3333, 0.1135], ["Si", 0.5, 0.6667, 0.1135], ["Si", 0.5, 0.1667, 0.1135], ["Si", 0.6667, 0.5, 0.1135], ["Si", 0.8333, 0.8333, 0.1135], ["Si", 0.6667, 1.0, 0.1135], ["Si", 0.8333, 0.3333, 0.1135], ["Si", 0.0, 0.6667, 0.1135], ["Si", 0.0, 0.1667, 0.1135], ["C", 0.1667, 0.6667, 0.1277], ["C", 0.3333, 0.0, 0.1277], ["C", 0.1667, 0.1667, 0.1277], ["C", 0.3333, 0.5, 0.1277], ["C", 0.5, 0.8333, 0.1277], ["C", 0.5, 0.3333, 0.1277], ["C", 0.6667, 0.6667, 0.1277], ["C", 0.8333, 0.0, 0.1277], ["C", 0.6667, 0.1667, 0.1277], ["C", 0.8333, 0.5, 0.1277], ["C", 0.0, 0.8333, 0.1277], ["C", 0.0, 0.3333, 0.1277], ["Si", 0.1667, 0.6667, 0.1703], ["Si", 0.3333, 0.0, 0.1703], ["Si", 0.1667, 0.1667, 0.1703], ["Si", 0.3333, 0.5, 0.1703], ["Si", 0.5, 0.8333, 0.1703], ["Si", 0.5, 0.3333, 0.1703], ["Si", 0.6667, 0.6667, 0.1703], ["Si", 0.8333, 0.0, 0.1703], ["Si", 0.6667, 0.1667, 0.1703], ["Si", 0.8333, 0.5, 0.1703], ["Si", 0.0, 0.8333, 0.1703], ["Si", 0.0, 0.3333, 0.1703], ["C", 1.0, 0.5, 0.1843], ["C", 0.1667, 0.8333, 0.1843], ["C", 0.0, 0.0, 0.1843], ["C", 0.1667, 0.3333, 0.1843], ["C", 0.3333, 0.6667, 0.1843], ["C", 0.3333, 0.1667, 0.1843], ["C", 0.5, 0.5, 0.1843], ["C", 0.6667, 0.8333, 0.1843], ["C", 0.5, 1.0, 0.1843], ["C", 0.6667, 0.3333, 0.1843], ["C", 0.8333, 0.6667, 0.1843], ["C", 0.8333, 0.1667, 0.1843], ["Si", 1.0, 0.5, 0.227], ["Si", 0.1667, 0.8333, 0.227], ["Si", 0.0, 0.0, 0.227], ["Si", 0.1667, 0.3333, 0.227], ["Si", 0.3333, 0.6667, 0.227], ["Si", 0.3333, 0.1667, 0.227], ["Si", 0.5, 0.5, 0.227], ["Si", 0.6667, 0.8333, 0.227], ["Si", 0.5, 1.0, 0.227], ["Si", 0.6667, 0.3333, 0.227], ["Si", 0.8333, 0.6667, 0.227], ["Si", 0.8333, 0.1667, 0.227], ["C", 0.1667, 0.6667, 0.2412], ["C", 0.3333, 0.0, 0.2412], ["C", 0.1667, 0.1667, 0.2412], ["C", 0.3333, 0.5, 0.2412], ["C", 0.5, 0.8333, 0.2412], ["C", 0.5, 0.3333, 0.2412], ["C", 0.6667, 0.6667, 0.2412], ["C", 0.8333, 0.0, 0.2412], ["C", 0.6667, 0.1667, 0.2412], ["C", 0.8333, 0.5, 0.2412], ["C", 0.0, 0.8333, 0.2412], ["C", 0.0, 0.3333, 0.2412], ["H", 0.1667, 0.6667, 0.2654], ["H", 0.3333, 0.0, 0.2654], ["H", 0.1667, 0.1667, 0.2654], ["H", 0.3333, 0.5, 0.2654], ["H", 0.5, 0.8333, 0.2654], ["H", 0.5, 0.3333, 0.2654], ["H", 0.6667, 0.6667, 0.2654], ["H", 0.8333, 0.0, 0.2654], ["H", 0.6667, 0.1667, 0.2654], ["H", 0.8333, 0.5, 0.2654], ["H", 0.0, 0.8333, 0.2654], ["H", 0.0, 0.3333, 0.2654], ["O", 0.4313, 0.888, 0.8476], ["In", 0.1295, 0.5836, 0.924], ["In", 0.2976, 0.6647, 0.8487], ["O", 0.7477, 0.786, 0.7838], ["In", 0.1961, 0.2125, 0.936], ["O", 0.2328, 0.0549, 0.9113], ["O", 0.6283, 0.5033, 0.8917], ["Hf", 0.4527, 0.3472, 0.7987], ["O", 0.6448, 0.809, 0.6553], ["O", 0.5032, 0.9997, 0.7122], ["O", 0.5029, 0.997, 0.9635], ["O", 0.2225, 0.5382, 0.8081], ["Hf", 0.4376, 0.5146, 0.8782], ["In", 0.0056, 0.3151, 0.6806], ["In", 0.8054, 0.6573, 0.8088], ["N", 0.2774, 0.8937, 0.7736], ["O", 0.8157, 0.3614, 0.7882], ["Hf", 0.4192, 0.0837, 0.9322], ["O", 0.0715, 0.1465, 0.8524], ["N", 0.8125, 0.1471, 0.6598], ["O", 0.3204, 0.3182, 0.8982], ["O", 0.9859, 0.1588, 0.907], ["Hf", 0.9138, 0.0865, 0.747], ["In", 0.0331, 0.3304, 0.877], ["O", 0.4682, 0.2368, 0.7619], ["O", 0.2044, 0.9572, 0.8549], ["O", 0.5471, 0.0773, 0.8048], ["Hf", 0.7766, 0.1702, 0.8095], ["N", 0.2345, 0.5292, 0.8875], ["O", 0.8862, 0.5346, 0.843], ["O", 0.7181, 0.0429, 0.7694], ["Hf", 0.4956, 0.8231, 0.9332], ["O", 0.263, 0.7124, 0.7202], ["O", 0.6058, 0.2007, 0.9096], ["O", 0.0809, 0.5283, 0.7603], ["In", 0.8259, 0.9653, 0.678], ["O", 0.4064, 0.9131, 0.9083], ["O", 0.9237, 0.4133, 0.902], ["O", 0.1566, 0.7276, 0.8281], ["O", 0.7552, 0.8963, 0.7221], ["Hf", 0.0203, 0.5293, 0.8073], ["O", 0.736, 0.2344, 0.8538], ["N", 0.0138, 0.0169, 0.961], ["O", 0.0088, 0.9962, 0.6537], ["O", 0.9923, 0.4964, 0.9623], ["O", 0.3185, 0.2402, 0.7141], ["Hf", 0.8481, 0.0166, 0.9364], ["Hf", 0.5874, 0.0469, 0.8729], ["O", 0.332, 0.6802, 0.961], ["Hf", 0.277, 0.1638, 0.864], ["O", 0.3454, 0.1744, 0.9644], ["Hf", 0.1781, 0.0841, 0.6863], ["In", 0.2516, 0.0718, 0.7539], ["O", 0.4916, 0.7563, 0.7702], ["O", 0.1755, 0.8345, 0.654], ["O", 0.5007, 0.4804, 0.6539], ["In", 0.5, 0.9694, 0.7592], ["In", 0.6761, 0.6319, 0.9311], ["O", 0.6784, 0.9833, 0.9075], ["Hf", 0.8628, 0.4136, 0.7446], ["Hf", 0.6401, 0.7094, 0.7451], ["N", 0.8714, 0.8025, 0.845], ["In", 0.6412, 0.1629, 0.6827], ["O", 0.8289, 0.166, 0.9637], ["Hf", 0.1176, 0.7459, 0.743], ["Hf", 0.8801, 0.9658, 0.8661], ["O", 0.5926, 0.5115, 0.7662], ["Hf", 0.3178, 0.856, 0.6861], ["In", 0.803, 0.5327, 0.6813], ["O", 0.1677, 0.3493, 0.9631], ["O", 0.8459, 0.6831, 0.9616], ["O", 0.6681, 0.3376, 0.6552], ["O", 0.4958, 0.6577, 0.8434], ["O", 0.4295, 0.5612, 0.7248], ["O", 0.3249, 0.1515, 0.6539], ["O", 0.9805, 0.4839, 0.658], ["O", 0.6269, 0.4556, 0.8259], ["O", 0.8417, 0.6917, 0.6529], ["In", 0.0233, 0.7514, 0.8622], ["O", 0.3001, 0.3734, 0.7769], ["O", 0.6766, 0.3393, 0.7159], ["In", 0.1466, 0.2977, 0.8128], ["O", 0.5155, 0.5127, 0.9625], ["O", 0.0178, 0.1269, 0.7039], ["O", 0.1942, 0.8541, 0.963], ["O", 0.3454, 0.365, 0.8405], ["In", 0.4753, 0.6204, 0.6792], ["In", 0.7975, 0.3173, 0.9377], ["N", 0.1872, 0.9247, 0.7117], ["O", 0.9519, 0.6485, 0.7791], ["O", 0.6685, 0.8478, 0.9626], ["O", 0.4833, 0.993, 0.6544], ["O", 0.0436, 0.0204, 0.7598], ["O", 0.5208, 0.6767, 0.9105], ["O", 0.9651, 0.2027, 0.7859], ["O", 0.8508, 0.8543, 0.9099], ["O", 0.3372, 0.6827, 0.6575], ["O", 0.6646, 0.5927, 0.7088], ["Hf", 0.6868, 0.389, 0.8628], ["O", 0.3011, 0.1406, 0.8113], ["In", 0.2919, 0.5607, 0.7602], ["In", 0.6164, 0.8245, 0.8133], ["In", 0.0394, 0.8582, 0.9349], ["O", 0.9057, 0.2752, 0.7242], ["O", 0.9396, 0.5906, 0.7184], ["O", 0.0549, 0.7159, 0.9063], ["O", 0.9861, 0.3439, 0.8323], ["Hf", 0.3293, 0.9641, 0.8184], ["N", 0.7347, 0.0002, 0.8426], ["Hf", 0.5152, 0.3875, 0.7278], ["O", 0.4801, 0.1907, 0.8608], ["O", 0.6494, 0.3251, 0.9645], ["O", 0.1762, 0.3329, 0.6562]]}, "structure_after_r2scan": {"lattice_angstrom": [[9.228, 5.328, 0.0], [-9.228, 5.328, 0.0], [0.0, 0.0, 44.362]], "sites_fractional": [["Si", 0.9943, 0.4949, 0.6201], ["Si", 0.1648, 0.8306, 0.6173], ["Si", 0.0012, 0.9969, 0.6164], ["Si", 0.167, 0.3312, 0.619], ["Si", 0.33, 0.6658, 0.619], ["Si", 0.3308, 0.1618, 0.6172], ["Si", 0.498, 0.4929, 0.6173], ["Si", 0.6585, 0.8238, 0.6173], ["Si", 0.4938, 0.9963, 0.6169], ["Si", 0.664, 0.3321, 0.6176], ["Si", 0.8329, 0.6694, 0.617], ["Si", 0.8261, 0.1598, 0.6197], ["C", 0.1622, 0.661, 0.6048], ["C", 0.3302, 0.9966, 0.6025], ["C", 0.1659, 0.166, 0.6034], ["C", 0.3319, 0.4995, 0.6047], ["C", 0.496, 0.8303, 0.6037], ["C", 0.4974, 0.3282, 0.6032], ["C", 0.6629, 0.6623, 0.6029], ["C", 0.8292, 0.9945, 0.6049], ["C", 0.6635, 0.1639, 0.6043], ["C", 0.8316, 0.4992, 0.6043], ["C", 0.0003, 0.8322, 0.6025], ["C", 0.9962, 0.3285, 0.6055], ["Si", 0.1657, 0.6651, 0.5616], ["Si", 0.3327, 0.9995, 0.5607], ["Si", 0.1668, 0.1668, 0.561], ["Si", 0.3329, 0.5002, 0.5616], ["Si", 0.4989, 0.8323, 0.5611], ["Si", 0.4996, 0.3323, 0.5609], ["Si", 0.6659, 0.6659, 0.5608], ["Si", 0.8324, 0.9991, 0.5614], ["Si", 0.6663, 0.1663, 0.5613], ["Si", 0.8334, 0.5, 0.5614], ["Si", 0.0005, 0.8332, 0.5606], ["Si", 0.9992, 0.3324, 0.562], ["C", 0.1667, 0.5, 0.5469], ["C", 0.3333, 0.8333, 0.5469], ["C", 0.1667, 1.0, 0.5469], ["C", 0.3333, 0.3333, 0.5469], ["C", 0.5, 0.6667, 0.5469], ["C", 0.5, 0.1667, 0.5469], ["C", 0.6667, 0.5, 0.5469], ["C", 0.8333, 0.8333, 0.5469], ["C", 0.6667, 1.0, 0.5469], ["C", 0.8333, 0.3333, 0.5469], ["C", 0.0, 0.6667, 0.5469], ["C", 0.0, 0.1667, 0.5469], ["Si", 0.1667, 0.5, 0.5042], ["Si", 0.3333, 0.8333, 0.5042], ["Si", 0.1667, 1.0, 0.5042], ["Si", 0.3333, 0.3333, 0.5042], ["Si", 0.5, 0.6667, 0.5042], ["Si", 0.5, 0.1667, 0.5042], ["Si", 0.6667, 0.5, 0.5042], ["Si", 0.8333, 0.8333, 0.5042], ["Si", 0.6667, 1.0, 0.5042], ["Si", 0.8333, 0.3333, 0.5042], ["Si", 0.0, 0.6667, 0.5042], ["Si", 0.0, 0.1667, 0.5042], ["C", 0.1667, 0.6667, 0.49], ["C", 0.3333, 0.0, 0.49], ["C", 0.1667, 0.1667, 0.49], ["C", 0.3333, 0.5, 0.49], ["C", 0.5, 0.8333, 0.49], ["C", 0.5, 0.3333, 0.49], ["C", 0.6667, 0.6667, 0.49], ["C", 0.8333, 0.0, 0.49], ["C", 0.6667, 0.1667, 0.49], ["C", 0.8333, 0.5, 0.49], ["C", 0.0, 0.8333, 0.49], ["C", 0.0, 0.3333, 0.49], ["Si", 0.1667, 0.6667, 0.4475], ["Si", 0.3333, 0.0, 0.4475], ["Si", 0.1667, 0.1667, 0.4475], ["Si", 0.3333, 0.5, 0.4475], ["Si", 0.5, 0.8333, 0.4475], ["Si", 0.5, 0.3333, 0.4475], ["Si", 0.6667, 0.6667, 0.4475], ["Si", 0.8333, 0.0, 0.4475], ["Si", 0.6667, 0.1667, 0.4475], ["Si", 0.8333, 0.5, 0.4475], ["Si", 0.0, 0.8333, 0.4475], ["Si", 0.0, 0.3333, 0.4475], ["C", 1.0, 0.5, 0.4334], ["C", 0.1667, 0.8333, 0.4334], ["C", 0.0, 0.0, 0.4334], ["C", 0.1667, 0.3333, 0.4334], ["C", 0.3333, 0.6667, 0.4334], ["C", 0.3333, 0.1667, 0.4334], ["C", 0.5, 0.5, 0.4334], ["C", 0.6667, 0.8333, 0.4334], ["C", 0.5, 1.0, 0.4334], ["C", 0.6667, 0.3333, 0.4334], ["C", 0.8333, 0.6667, 0.4334], ["C", 0.8333, 0.1667, 0.4334], ["Si", 1.0, 0.5, 0.3907], ["Si", 0.1667, 0.8333, 0.3907], ["Si", 0.0, 0.0, 0.3907], ["Si", 0.1667, 0.3333, 0.3907], ["Si", 0.3333, 0.6667, 0.3907], ["Si", 0.3333, 0.1667, 0.3907], ["Si", 0.5, 0.5, 0.3907], ["Si", 0.6667, 0.8333, 0.3907], ["Si", 0.5, 1.0, 0.3907], ["Si", 0.6667, 0.3333, 0.3907], ["Si", 0.8333, 0.6667, 0.3907], ["Si", 0.8333, 0.1667, 0.3907], ["C", 0.1667, 0.6667, 0.3765], ["C", 0.3333, 0.0, 0.3765], ["C", 0.1667, 0.1667, 0.3765], ["C", 0.3333, 0.5, 0.3765], ["C", 0.5, 0.8333, 0.3765], ["C", 0.5, 0.3333, 0.3765], ["C", 0.6667, 0.6667, 0.3765], ["C", 0.8333, 0.0, 0.3765], ["C", 0.6667, 0.1667, 0.3765], ["C", 0.8333, 0.5, 0.3765], ["C", 0.0, 0.8333, 0.3765], ["C", 0.0, 0.3333, 0.3765], ["H", 0.1667, 0.6667, 0.3524], ["H", 0.3333, 0.0, 0.3524], ["H", 0.1667, 0.1667, 0.3524], ["H", 0.3333, 0.5, 0.3524], ["H", 0.5, 0.8333, 0.3524], ["H", 0.5, 0.3333, 0.3524], ["H", 0.6667, 0.6667, 0.3524], ["H", 0.8333, 0.0, 0.3524], ["H", 0.6667, 0.1667, 0.3524], ["H", 0.8333, 0.5, 0.3524], ["H", 0.0, 0.8333, 0.3524], ["H", 0.0, 0.3333, 0.3524], ["Si", 0.9998, 0.5015, 0.9994], ["Si", 0.1741, 0.8388, 0.9993], ["Si", 0.0068, 0.0049, 0.9994], ["Si", 0.1685, 0.3387, 0.9992], ["Si", 0.3315, 0.6667, 0.9988], ["Si", 0.3377, 0.1712, 0.0013], ["Si", 0.503, 0.5033, 0.9986], ["Si", 0.6683, 0.8356, 0.0007], ["Si", 0.5025, 0.0017, 0.001], ["Si", 0.6636, 0.335, 0.0008], ["Si", 0.8367, 0.6701, 0.9991], ["Si", 0.8347, 0.1695, 0.0012], ["C", 0.1672, 0.6681, 0.0132], ["C", 0.3376, 0.0036, 0.0147], ["C", 0.17, 0.1715, 0.014], ["C", 0.3357, 0.5036, 0.0133], ["C", 0.5001, 0.8331, 0.0137], ["C", 0.5009, 0.3376, 0.0149], ["C", 0.67, 0.6701, 0.0135], ["C", 0.8361, 0.0023, 0.0137], ["C", 0.668, 0.1686, 0.0145], ["C", 0.8337, 0.5022, 0.0135], ["C", 0.0044, 0.8361, 0.0133], ["C", 0.0009, 0.3361, 0.014], ["Si", 0.1665, 0.6665, 0.0563], ["Si", 0.334, 0.0005, 0.057], ["Si", 0.1672, 0.1677, 0.0566], ["Si", 0.3338, 0.5006, 0.0562], ["Si", 0.4995, 0.8326, 0.0567], ["Si", 0.5, 0.3343, 0.0569], ["Si", 0.6672, 0.667, 0.0564], ["Si", 0.834, 0.0002, 0.0567], ["Si", 0.6667, 0.167, 0.057], ["Si", 0.8334, 0.5005, 0.0564], ["Si", 0.0008, 0.8336, 0.0562], ["Si", 0.0002, 0.3339, 0.0566], ["C", 0.1667, 0.5, 0.0708], ["C", 0.3333, 0.8333, 0.0708], ["C", 0.1667, 1.0, 0.0708], ["C", 0.3333, 0.3333, 0.0708], ["C", 0.5, 0.6667, 0.0708], ["C", 0.5, 0.1667, 0.0708], ["C", 0.6667, 0.5, 0.0708], ["C", 0.8333, 0.8333, 0.0708], ["C", 0.6667, 1.0, 0.0708], ["C", 0.8333, 0.3333, 0.0708], ["C", 0.0, 0.6667, 0.0708], ["C", 0.0, 0.1667, 0.0708], ["Si", 0.1667, 0.5, 0.1135], ["Si", 0.3333, 0.8333, 0.1135], ["Si", 0.1667, 1.0, 0.1135], ["Si", 0.3333, 0.3333, 0.1135], ["Si", 0.5, 0.6667, 0.1135], ["Si", 0.5, 0.1667, 0.1135], ["Si", 0.6667, 0.5, 0.1135], ["Si", 0.8333, 0.8333, 0.1135], ["Si", 0.6667, 1.0, 0.1135], ["Si", 0.8333, 0.3333, 0.1135], ["Si", 0.0, 0.6667, 0.1135], ["Si", 0.0, 0.1667, 0.1135], ["C", 0.1667, 0.6667, 0.1277], ["C", 0.3333, 0.0, 0.1277], ["C", 0.1667, 0.1667, 0.1277], ["C", 0.3333, 0.5, 0.1277], ["C", 0.5, 0.8333, 0.1277], ["C", 0.5, 0.3333, 0.1277], ["C", 0.6667, 0.6667, 0.1277], ["C", 0.8333, 0.0, 0.1277], ["C", 0.6667, 0.1667, 0.1277], ["C", 0.8333, 0.5, 0.1277], ["C", 0.0, 0.8333, 0.1277], ["C", 0.0, 0.3333, 0.1277], ["Si", 0.1667, 0.6667, 0.1703], ["Si", 0.3333, 0.0, 0.1703], ["Si", 0.1667, 0.1667, 0.1703], ["Si", 0.3333, 0.5, 0.1703], ["Si", 0.5, 0.8333, 0.1703], ["Si", 0.5, 0.3333, 0.1703], ["Si", 0.6667, 0.6667, 0.1703], ["Si", 0.8333, 0.0, 0.1703], ["Si", 0.6667, 0.1667, 0.1703], ["Si", 0.8333, 0.5, 0.1703], ["Si", 0.0, 0.8333, 0.1703], ["Si", 0.0, 0.3333, 0.1703], ["C", 1.0, 0.5, 0.1843], ["C", 0.1667, 0.8333, 0.1843], ["C", 0.0, 0.0, 0.1843], ["C", 0.1667, 0.3333, 0.1843], ["C", 0.3333, 0.6667, 0.1843], ["C", 0.3333, 0.1667, 0.1843], ["C", 0.5, 0.5, 0.1843], ["C", 0.6667, 0.8333, 0.1843], ["C", 0.5, 1.0, 0.1843], ["C", 0.6667, 0.3333, 0.1843], ["C", 0.8333, 0.6667, 0.1843], ["C", 0.8333, 0.1667, 0.1843], ["Si", 1.0, 0.5, 0.227], ["Si", 0.1667, 0.8333, 0.227], ["Si", 0.0, 0.0, 0.227], ["Si", 0.1667, 0.3333, 0.227], ["Si", 0.3333, 0.6667, 0.227], ["Si", 0.3333, 0.1667, 0.227], ["Si", 0.5, 0.5, 0.227], ["Si", 0.6667, 0.8333, 0.227], ["Si", 0.5, 1.0, 0.227], ["Si", 0.6667, 0.3333, 0.227], ["Si", 0.8333, 0.6667, 0.227], ["Si", 0.8333, 0.1667, 0.227], ["C", 0.1667, 0.6667, 0.2412], ["C", 0.3333, 0.0, 0.2412], ["C", 0.1667, 0.1667, 0.2412], ["C", 0.3333, 0.5, 0.2412], ["C", 0.5, 0.8333, 0.2412], ["C", 0.5, 0.3333, 0.2412], ["C", 0.6667, 0.6667, 0.2412], ["C", 0.8333, 0.0, 0.2412], ["C", 0.6667, 0.1667, 0.2412], ["C", 0.8333, 0.5, 0.2412], ["C", 0.0, 0.8333, 0.2412], ["C", 0.0, 0.3333, 0.2412], ["H", 0.1667, 0.6667, 0.2654], ["H", 0.3333, 0.0, 0.2654], ["H", 0.1667, 0.1667, 0.2654], ["H", 0.3333, 0.5, 0.2654], ["H", 0.5, 0.8333, 0.2654], ["H", 0.5, 0.3333, 0.2654], ["H", 0.6667, 0.6667, 0.2654], ["H", 0.8333, 0.0, 0.2654], ["H", 0.6667, 0.1667, 0.2654], ["H", 0.8333, 0.5, 0.2654], ["H", 0.0, 0.8333, 0.2654], ["H", 0.0, 0.3333, 0.2654], ["O", 0.4324, 0.8829, 0.8471], ["In", 0.128, 0.5763, 0.9244], ["In", 0.2965, 0.6599, 0.8487], ["O", 0.747, 0.7814, 0.7836], ["In", 0.1939, 0.2081, 0.9365], ["O", 0.2303, 0.0496, 0.9108], ["O", 0.6261, 0.4981, 0.8914], ["Hf", 0.4533, 0.34, 0.7986], ["O", 0.6447, 0.8089, 0.6551], ["O", 0.5034, 0.994, 0.7118], ["O", 0.5024, 0.9945, 0.9634], ["O", 0.2217, 0.5324, 0.8081], ["Hf", 0.4349, 0.5089, 0.8787], ["In", 0.0052, 0.3142, 0.6807], ["In", 0.8057, 0.6527, 0.8085], ["N", 0.2781, 0.8873, 0.7735], ["O", 0.8159, 0.3551, 0.7882], ["Hf", 0.4154, 0.077, 0.9325], ["O", 0.0708, 0.138, 0.8521], ["N", 0.8136, 0.1462, 0.6596], ["O", 0.3178, 0.3128, 0.8985], ["O", 0.9827, 0.1511, 0.9062], ["Hf", 0.9122, 0.078, 0.747], ["In", 0.0294, 0.3246, 0.877], ["O", 0.4673, 0.2298, 0.7614], ["O", 0.2026, 0.9513, 0.8545], ["O", 0.5486, 0.0737, 0.8047], ["Hf", 0.7775, 0.1649, 0.8094], ["N", 0.2316, 0.5235, 0.8873], ["O", 0.886, 0.5296, 0.8431], ["O", 0.7179, 0.0374, 0.7693], ["Hf", 0.4939, 0.8183, 0.9336], ["O", 0.2586, 0.7069, 0.7192], ["O", 0.6017, 0.1966, 0.9092], ["O", 0.081, 0.5227, 0.76], ["In", 0.8253, 0.9639, 0.6779], ["O", 0.4046, 0.9075, 0.9082], ["O", 0.9203, 0.4079, 0.9018], ["O", 0.1551, 0.7221, 0.8278], ["O", 0.753, 0.8892, 0.7219], ["Hf", 0.0204, 0.5234, 0.8073], ["O", 0.7352, 0.2281, 0.854], ["N", 0.0134, 0.0135, 0.9605], ["O", 0.0082, 0.9963, 0.6535], ["O", 0.9899, 0.494, 0.9621], ["O", 0.3179, 0.238, 0.7139], ["Hf", 0.8465, 0.0133, 0.9366], ["Hf", 0.5868, 0.0407, 0.8731], ["O", 0.3305, 0.6765, 0.961], ["Hf", 0.2748, 0.1569, 0.8646], ["O", 0.3438, 0.1705, 0.9642], ["Hf", 0.1776, 0.0823, 0.6861], ["In", 0.2496, 0.0656, 0.7542], ["O", 0.4908, 0.7507, 0.7702], ["O", 0.175, 0.8333, 0.6537], ["O", 0.4994, 0.4794, 0.6536], ["In", 0.4997, 0.9654, 0.7589], ["In", 0.6727, 0.6249, 0.9315], ["O", 0.6773, 0.9777, 0.9074], ["Hf", 0.8629, 0.411, 0.7447], ["Hf", 0.6377, 0.7032, 0.7452], ["N", 0.8747, 0.7994, 0.8444], ["In", 0.6414, 0.16, 0.6824], ["O", 0.8279, 0.1631, 0.9634], ["Hf", 0.1173, 0.7436, 0.7421], ["Hf", 0.8787, 0.9585, 0.8661], ["O", 0.592, 0.5051, 0.7662], ["Hf", 0.3176, 0.8524, 0.6853], ["In", 0.802, 0.5296, 0.6809], ["O", 0.1655, 0.3474, 0.9627], ["O", 0.8443, 0.679, 0.9616], ["O", 0.6673, 0.3348, 0.655], ["O", 0.494, 0.6516, 0.8436], ["O", 0.4279, 0.5579, 0.7246], ["O", 0.323, 0.1492, 0.6538], ["O", 0.9789, 0.482, 0.6576], ["O", 0.6282, 0.4498, 0.8255], ["O", 0.8402, 0.6901, 0.653], ["In", 0.0235, 0.7453, 0.8626], ["O", 0.3023, 0.369, 0.7767], ["O", 0.6764, 0.3357, 0.7159], ["In", 0.1477, 0.2907, 0.8128], ["O", 0.5109, 0.509, 0.9624], ["O", 0.0172, 0.1226, 0.7042], ["O", 0.1954, 0.8535, 0.9627], ["O", 0.3456, 0.3585, 0.8407], ["In", 0.4773, 0.6201, 0.6791], ["In", 0.7946, 0.3153, 0.938], ["N", 0.1887, 0.9221, 0.7113], ["O", 0.9494, 0.6395, 0.7785], ["O", 0.6673, 0.8449, 0.9625], ["O", 0.4832, 0.9924, 0.6541], ["O", 0.0383, 0.0061, 0.7592], ["O", 0.518, 0.6718, 0.9106], ["O", 0.9658, 0.1936, 0.7859], ["O", 0.847, 0.8465, 0.9102], ["O", 0.3369, 0.6804, 0.6572], ["O", 0.6621, 0.5871, 0.7086], ["Hf", 0.6859, 0.3826, 0.8629], ["O", 0.297, 0.1336, 0.8101], ["In", 0.2919, 0.5559, 0.7606], ["In", 0.6143, 0.8183, 0.8133], ["In", 0.0358, 0.8516, 0.9354], ["O", 0.9064, 0.2726, 0.7243], ["O", 0.9375, 0.5878, 0.7183], ["O", 0.0546, 0.7104, 0.9067], ["O", 0.9851, 0.3364, 0.832], ["Hf", 0.3299, 0.9601, 0.8182], ["N", 0.7342, 0.9934, 0.8425], ["Hf", 0.5138, 0.3824, 0.7277], ["O", 0.4782, 0.1861, 0.859], ["O", 0.6474, 0.3253, 0.9643], ["O", 0.1743, 0.3311, 0.6561]]}, "definitions": "The barrier for holes is the channel's valence edge less the insulator's, and that for electrons is the insulator's conduction edge less the channel's. By our own rule, the glass's valence edge passes over one filled level for every 20 anions, which in oxides usually puts it 0.2 to 0.7 eV under the highest, and with nitrogen can put it further. Its conduction edge passes over up to as many empty levels that are spread over fewer than ten atoms.", "run_times": ["r²SCAN and HSE06 on the channel's crystal (8 atoms): 8 s on 16 vCPUs (Intel Xeon).", "melt, quench and vibrations of the glass with PET-MAD, 6 runs (112 atoms): 1,562 to 2,369 s each on 4 vCPUs (AMD EPYC, Intel Xeon).", "r²SCAN relaxation of the glass in the DFT code, 6 runs (112 atoms): 341 to 787 s each on 16 vCPUs (Intel Xeon).", "levels of the glass in the DFT code, once with HSE06 and twice with dielectric-dependent PBE0, 6 runs (112 atoms): 690 to 1,390 s each on 16 vCPUs (Intel Xeon).", "melt and quench of the insulator on the channel with PET-MAD, 10 runs (281 atoms): 722 to 1,488 s each on 16 vCPUs (AMD EPYC, Intel Xeon).", "r²SCAN relaxation of the stack in the DFT code, 10 runs (377 atoms): 362 to 804 s each on 16 vCPUs (Intel Xeon)."]}